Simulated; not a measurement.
{"formula": "CaSO4·2H2O", "space_group": "C2/c", "property": "Bader charges", "method": {"name": "r²SCAN+rVV10, with Bader's analysis of the density", "program": "our DFT code", "known_error": "In our tests on over 100 crystals, our DFT code's and VASP's mean charges of an element differed by 0.01 e in the median, and by about 0.3 e at most, in perchlorates, where our DFT code's match a calculation with all the electrons."}, "notes": ["Sites are numbered by element in the order of the structure's list, and are given only where an element's atoms differ by 0.05 e or more.", "A Bader charge is not an oxidation state: in a salt it's usually smaller, and in an alloy it also counts how the atoms share the space.", "Our own script averages the atoms' charges, and gives any maximum of the density on a bond between two like atoms of a non-metal or metalloid to those atoms.", "The remaining notes are on the crystal's structure and ground state.", "The gap in r²SCAN+rVV10 is typically 20 to 30% too narrow, by our tests."], "values": {"mean_charges_e": {"Ca": 1.68, "H": 0.63, "S": 4.08, "O": -1.38}, "charges_of_unlike_sites_e": {"O1": -1.45, "O2": -1.43, "O3": -1.26}, "mean_basin_volumes_Å3": {"Ca": 11.4, "H": 1.8, "S": 3.4, "O": 16.2}}, "structure": {"cell": {"a": 5.602, "b": 15.268, "c": 6.236, "beta": 116.23}, "sites": [["Ca", "4e", 0, 0.174, 0.25], ["H", "8f", -0.0216, 0.4248, 0.0391], ["H", "8f", 0.2455, 0.4975, 0.5171], ["S", "4e", 0, 0.8303, 0.25], ["O", "8f", 0.1502, 0.2259, 0.6576], ["O", "8f", 0.1842, 0.1157, 0.9531], ["O", "8f", 0.2112, 0.4352, 0.521]], "relaxed_in": "r²SCAN+rVV10", "starting_structure": "a calculated one from the Materials Project"}, "ground_state": {"method": "r²SCAN+rVV10", "program": "our DFT code", "energy_above_hull_meV_per_atom": 19, "magnetic_order": "none"}, "notes_on_the_results": {"notes": ["The remaining notes are on the crystal's structure and ground state.", "Another structure of this formula, a measured one (COD 2300258) in space group C2/c too but with its atoms arranged differently, lies 17 meV per atom below the crystal."]}, "run_times": {"this_property": ["Our DFT code, r²SCAN+rVV10 single point with Bader charges (24 atoms, 192 k-points): 15 s on 16 vCPUs (AMD EPYC)."]}}